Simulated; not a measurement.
{"formula": "Y2RhAu", "space_group": "P4/mmm", "property": "Mössbauer parameters", "of": {"nucleus": "197Au"}, "method": {"name": "r²SCAN", "program": "dft", "known_error": "Those of linear gold(I) were 11 to 38% too small, and those of square-planar gold(III) up to 1.9 mm/s off, most of all where the measured one is near zero."}, "notes": ["Spin–orbit coupling is left out, which can move the gradients at and beside Au. In our tests it moved some heavy elements' by next to nothing, and Bi's in Bi₂Se₃ by over half.", "The line was fitted to shifts from −1.47 to +2.45 mm/s, so one outside that range may be further off."], "caution": "Some of these results are doubtful; see the notes after them.", "values": {"sites": {"Au": {"isomer_shift_mm_per_s": null, "quadrupole_splitting_mm_per_s": -0.07}}}, "structure": {"cell": {"a": 3.481, "c": 7.103}, "sites": [["Y", "2g", 0, 0, 0.2368], ["Rh", "1c", 0.5, 0.5, 0], ["Au", "1d", 0.5, 0.5, 0.5]], "relaxed_in": "r²SCAN", "starting_structure": "a calculated one from the Alexandria database"}, "ground_state": {"method": "r²SCAN", "program": "dft", "energy_above_hull_meV_per_atom": 28, "magnetic_order": "none"}, "notes_on_the_results": {"notes": ["The parameters are for atoms at rest. Velocities are for the γ ray of 77.3 keV. The splitting has the sign of eQVzz, for the ground level's tabulated quadrupole moment Q of +547 mb (Stone, IAEA, INDC(NDS)-0833, 2021).", "At Au the isomer shift comes out as +6.29 mm/s.", "At Au, a coarser mesh of k-points changes the quadrupole splitting by 0.02 mm/s.", "So its gradient, in 10²¹ V/m², isn't given as a value: Vzz = −0.62 along c and η = 0.", "By Löwdin's projections in the DFT code, Au's d orbitals hold 9.60 electrons, and dxy + dx²−y² − (dxz + dyz)/2 − dz² is +0.01, with z along the axis of Vzz. These counts move charge from anions to cations, so they compare only between sites with like neighbours, and to about 0.03 electron. A positive imbalance makes Vzz more positive, but uneven p orbitals, which aren't counted, often outweigh it.", "The isomer shift is against a source in Pt, from the density at the nucleus by a straight line that is fitted to the measured shifts of 12 sites. It misses those by nearly a fifth of their range, so the shift isn't given as a value."]}, "run_times": {"this_property": ["r²SCAN single point with electric field gradients (4 atoms, 11,264 k-points): 1.7 min on 4 vCPUs (Intel Xeon).", "r²SCAN single point with electric field gradients on a coarser k-mesh as a check (4 atoms, 4,624 k-points): 65 s on 4 vCPUs (Intel Xeon).", "r²SCAN single point (4 atoms, 2,400 k-points): 15 s on 4 vCPUs (AMD EPYC).", "Together these used 12 vCPU-minutes."]}}